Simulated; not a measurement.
{"title": "an adsorbed TaBr₂ taking Br from the terrace, and leaving as TaBr₃, on Ta(110) with 4 Br on the cell's terrace", "sort": "a metal adatom's uptake of a ligand, and its desorption", "process": "chemical etching, by neutral molecules or atoms in a vacuum, with no ions, light or solvent", "equation": "*TaBr₂ + *Br → TaBr₃(g)", "notation": "A star marks an atom or group that is bound to the metal, and (g) one molecule in the gas. The adatom is written with every ligand that touches it, whether or not that also touches the terrace.", "surface": "Ta(110), with one Ta adatom as *TaBr₂, and 4 further Br on the terrace in each cell (3.3 per nm²). A learned potential relaxed 240 arrangements, and DFT 3 of the lowest that have just those ligands on the adatom, a further Br near it and a whole terrace. The lowest that kept those ligands and the terrace in DFT began the search for paths. But the energies count from a form that r²SCAN+rVV10 puts about 0.07 eV lower. It came from a later check, which compared the minima that DFT had already met with any new ones that a learned potential proposed and DFT relaxed, with the further Br at any distance. Another may be lower still.", "series": [{"series": "A metal's adatom takes a ligand from the terrace and desorbs (the element that it takes: Br; the atoms of that element that it already has: 2; its other ligands, which are O atoms: 0; the atoms of that element on the cell's terrace: 4)", "what_changes": "the metal and its face", "here": "Ta on Ta(110)"}, {"series": "A metal's adatom takes a ligand from the terrace and desorbs (the metal and its face: Ta on Ta(110); the atoms of that element that it already has: 2; its other ligands, which are O atoms: 0; the atoms of that element on the cell's terrace: 4)", "what_changes": "the element that it takes", "here": "Br"}, {"series": "A metal's adatom takes a ligand from the terrace and desorbs (the metal and its face: Ta on Ta(110); the element that it takes: Br; its other ligands, which are O atoms: 0; the atoms of that element on the cell's terrace: 4)", "what_changes": "the atoms of that element that it already has", "here": 2}, {"series": "A metal's adatom takes a ligand from the terrace and desorbs (the metal and its face: Ta on Ta(110); the element that it takes: Br; the atoms of that element that it already has: 2; its other ligands, which are O atoms: 0)", "what_changes": "the atoms of that element on the cell's terrace", "here": 4}], "method": {"slab": "The slab was cut from the bulk crystal, with 4 atomic layers. The lowest 2 are held at the bulk's places. For this record DFT relaxed all but the 32 held atoms of the slab's 71 (Ta₆₅Br₆), in a periodic cell of 11.41 by 11.41 Å at 109° (1.23 nm²) that is 22.5 Å high.", "dft": "Plane-wave PAW DFT, with a cutoff of 510 eV (around which the plane waves fade out), a 3×3 mesh of k-points shifted from Γ by 0.5 and 0.5 of a step, Gaussian smearing of 0.2 eV and a dipole correction. Each gas is one molecule in a box, at the same cutoff. Structures were converged on r²SCAN+rVV10's own forces, to 0.03 eV/Å unless a doubt says otherwise, by our optimiser, in which a learned potential only chooses the next point. Each energy is then a single point with a search for lower electronic states, magnetic ones included. The values in rev-vdW-DF2 and RPBE are such single points on r²SCAN+rVV10's structures, and not those methods' own minima or saddles. RPBE has no dispersion term, so can put a state that dispersion binds, as it does a large adsorbed molecule, far too high.", "search": "Paths were searched with the potential PET-MAD (PET-MAD-S 1.6, learned from r²SCAN without spin), with D3(BJ) added. From 4 choices of reacting atoms it relaxed 495 poses with the bonds half made, tried to climb from 72 of them to saddles, and drove the bonds from 40 other starts, and found 85 paths, repeats included. The choices were of these sorts: with Br pulled along the terrace; with Br pulled off the terrace. 2 of the lowest paths were then tried in DFT. Each saddle has a negative curvature in DFT, and was followed down on both sides. A lower path, or another reaction altogether, may exist. Beside those counts, a second search from 80 new starts, with another learned potential, offered DFT two further paths. DFT's choice at that stage came from it. A further search with the first potential set a terrace's Br down all around the group, and pulled it in from 4 places where it came to rest. That gave no path, or none that looked clearly better, for DFT to follow. The path from those searches leaves out a move of over 1 Å on the terrace. So a learned potential tried 354 hops, turns and uptakes, in search of a whole route, with any minima that the terrace's symmetry or an exchange of like atoms relates taken as one. DFT sized 2 routes, by a few steps of relaxation at new minima, and across the proposed modes of new saddles. The record gives the best that DFT then followed, with each saddle converged and followed down on both sides. Not every saddle's vibrations were calculated, and at those without, only a few directions were tested for a second negative curvature.", "zero_point_terms": "They are harmonic, from the vibrations of 9 atoms at and around the reacting bonds, with all the others held.", "warnings": "The optimiser's points go through the program's interface for dynamics, which can warn of a trajectory's energy whenever the search jumps to an unrelated structure. A real change of electronic state at a given structure shows against its single point, and is then listed as a doubt."}, "known_errors": ["This sort of step hasn't been checked against measurements. In a related check of 14 measured bonds of H, O, Cl and I atoms to metals, r²SCAN+rVV10 overbound by a mean 12% (28% in the four with a halogen), where RPBE erred by 5%.", "In 25 such steps whose site and path were searched again, from other seeds and harder, the barrier moved by a mean 0.09 eV (16%). It fell by 0.1 to 0.2 eV in four, and rose by 0.1 to 0.5 eV in six. ", "Energies are electronic ones, extrapolated to no smearing, with no zero-point, thermal or entropy terms and no spin–orbit coupling. They hold for this slab and coverage, and the slab's size wasn't varied for this case.", "The adatom stands for one that a step edge, an ion or earlier etching has supplied, and the cost of making it isn't included. Real metals often etch through a thicker reacted layer, or as dimers and trimers, which weren't calculated."], "doubts": ["The leaving molecule has an open shell, for which semilocal DFT without spin–orbit coupling is less sure. That bears only on the energies to the gas."], "reacting_bonds": {"mechanism_searched": "The adatom binds one more Br, which may also stay bound to the terrace. The path ends at the adsorbed TaBr₃, if that has a minimum, and the desorption is then given only as an energy.", "bonds_to_form": ["Ta65–Br68"], "bonds_free_to_break_or_stay": ["Ta57–Br68", "Ta60–Br68", "Ta61–Br68"]}, "outcome": "Three saddles were found on the path. The step's largest rise is from the surface before the step to the products apart. At the path's end the new ligand is on 3 terrace atoms.", "values": [{"quantity": "barrier", "definition": "The energy of saddle 3 less that of the surface before the step. It's the path's largest rise from a minimum to a later saddle.", "eV": {"r²SCAN+rVV10": 0.65, "rev-vdW-DF2": 0.71, "RPBE": 1.07}, "agreement": "The slab's 2 methods with dispersion span 0.06 eV, or 9% of r²SCAN+rVV10's value.", "zero_point_term_to_add_eV": {"r²SCAN+rVV10": 0.0}}, {"quantity": "reverse barrier", "definition": "The energy of saddle 3 less that of the path's end. It's the largest such rise on the way back from the path's end, from a minimum that has the new bond, and before any clearly lower one that lacks it.", "eV": {"r²SCAN+rVV10": 0.06, "rev-vdW-DF2": 0.07, "RPBE": 0.05}, "agreement": "The slab's 2 methods with dispersion span 0.01 eV.", "zero_point_term_to_add_eV": {"r²SCAN+rVV10": -0.01}}, {"quantity": "largest rise", "definition": "Each method's own largest rise from one state to a later one, between the reactants and the products, among the states that it calculated. In r²SCAN+rVV10 it's from the surface before the step to the products apart.", "eV": {"r²SCAN+rVV10": 5.87, "rev-vdW-DF2": 5.64, "RPBE": 3.89}, "agreement": "The slab's 2 methods with dispersion span 0.23 eV, or 4% of r²SCAN+rVV10's value.", "zero_point_term_to_add_eV": {"r²SCAN+rVV10": -0.03}}, {"quantity": "reaction energy", "definition": "The energy of the products apart less that of the surface before the step. It's negative where the step releases energy. The surface after is the lowest of 3 relaxed forms.", "eV": {"r²SCAN+rVV10": 5.87, "rev-vdW-DF2": 5.64, "RPBE": 3.89}, "agreement": "The slab's 2 methods with dispersion agree on the sign, and span 0.23 eV, or 4% of r²SCAN+rVV10's value. RPBE, without dispersion, has the same sign as r²SCAN+rVV10.", "zero_point_term_to_add_eV": {"r²SCAN+rVV10": -0.03}}, {"quantity": "reaction energy before anything leaves", "definition": "The energy of the path's end less that of the surface before the step. The path's end may not be the adsorbed product's lowest form.", "eV": {"r²SCAN+rVV10": 0.59, "rev-vdW-DF2": 0.64, "RPBE": 1.02}, "agreement": "The slab's 2 methods with dispersion agree on the sign, and span 0.05 eV, or 8% of r²SCAN+rVV10's value. RPBE, without dispersion, has the same sign as r²SCAN+rVV10.", "zero_point_term_to_add_eV": {"r²SCAN+rVV10": 0.0}}, {"quantity": "desorption energy of what leaves", "definition": "The energy of the products apart less that of the path's end. It includes the surface's relaxation afterwards, and no barrier to it was searched for. The path's end may not be the adsorbed product's lowest form.", "eV": {"r²SCAN+rVV10": 5.29, "rev-vdW-DF2": 5.0, "RPBE": 2.87}, "agreement": "The slab's 2 methods with dispersion agree on the sign, and span 0.29 eV, or 5% of r²SCAN+rVV10's value. RPBE, without dispersion, has the same sign as r²SCAN+rVV10.", "zero_point_term_to_add_eV": {"r²SCAN+rVV10": -0.04}}, {"quantity": "reaction energy to the lowest adsorbed product found", "definition": "The energy of the lowest adsorbed product of a separate search, to which no path is given, less that of the surface before the step. In it the adatom is on 3 terrace atoms, and has Br at 2.50 Å (on 1 terrace atom), Br at 2.72 Å (on 3 terrace atoms) and Br at 2.72 Å (on 3 terrace atoms).", "eV": {"r²SCAN+rVV10": 0.26, "rev-vdW-DF2": 0.32, "RPBE": 0.58}, "agreement": "The slab's 2 methods with dispersion agree on the sign, and span 0.06 eV, or 23% of r²SCAN+rVV10's value. RPBE, without dispersion, has the same sign as r²SCAN+rVV10."}, {"quantity": "desorption energy from the lowest adsorbed product found", "definition": "The energy of the products apart less that of this adsorbed product. No barrier to it was searched for.", "eV": {"r²SCAN+rVV10": 5.62, "rev-vdW-DF2": 5.32, "RPBE": 3.31}, "agreement": "The slab's 2 methods with dispersion agree on the sign, and span 0.30 eV, or 5% of r²SCAN+rVV10's value. RPBE, without dispersion, has the same sign as r²SCAN+rVV10."}], "rate_constants": {"about": "log₁₀ of rates in s⁻¹ over one saddle at one site, by harmonic transition-state theory. Each takes its method's energies, and r²SCAN+rVV10's quantum vibrations of the atoms that the zero-point terms cover, with those under 50 cm⁻¹ raised to that. The spread is that of the methods with dispersion. It isn't the whole error, since tunnelling, other paths, anharmonic motion and the other atoms' entropy are left out. None is given where a barrier is too low for the theory, or from a molecule that the method binds by under 3kT. They haven't been checked against measurements, and aren't rates of growth or etching.", "tables": [{"of": "From the surface before the step over saddle 3. The products lie above this saddle, so the whole step can be far slower.", "rates": [{"celsius": 25, "log10_per_second": {"r²SCAN+rVV10": 1.2, "rev-vdW-DF2": 0.2, "RPBE": -5.9}, "spread_in_decades": 1.0}, {"celsius": 250, "log10_per_second": {"r²SCAN+rVV10": 5.9, "rev-vdW-DF2": 5.3, "RPBE": 1.9}, "spread_in_decades": 0.6}, {"celsius": 600, "log10_per_second": {"r²SCAN+rVV10": 8.4, "rev-vdW-DF2": 8.1, "RPBE": 6.0}, "spread_in_decades": 0.3}]}, {"of": "Backwards from the path's end over saddle 3.", "rates": [{"celsius": 25, "log10_per_second": {"r²SCAN+rVV10": 11.4, "rev-vdW-DF2": 11.2, "RPBE": 11.6}, "spread_in_decades": 0.2}, {"celsius": 250, "log10_per_second": {"r²SCAN+rVV10": 11.9, "rev-vdW-DF2": 11.8, "RPBE": 12.0}, "spread_in_decades": 0.1}, {"celsius": 600, "log10_per_second": {"r²SCAN+rVV10": 12.1, "rev-vdW-DF2": 12.0, "RPBE": 12.2}, "spread_in_decades": 0.1}]}]}, "notes": ["In the surface after the step the other adsorbed Br atoms are in the lowest arrangement that was relaxed for this record, so the energies to the gas include their rearranging."], "states": {"about": "All of these are r²SCAN+rVV10's, unless a key names another method. An atom's number is its place in the cell, and a bonded neighbour is any atom within about 1.3 times the sum of the covalent radii, which at a saddle can be a mere contact. Energies count from the surface before the step, with any arriving gas far away. An imaginary wavenumber is from DFT's curvature along a direction that the optimiser's model gave, so its size is a lower limit. Atoms' moments are Hirshfeld's. Where a molecule has no bound empty level, its LUMO is a state of its box. A d band's centre is taken from 10 eV below the Fermi level to 5 eV above. The dipole is the whole cell's, and is positive where its positive end is on top.", "in_order": [{"state": "the surface before the step", "is": "a minimum", "energy_eV": 0.0, "lengths_Å": {"Ta65–Br68": 5.16, "Ta57–Br68": 2.82, "Ta60–Br68": 2.68, "Ta61–Br68": 4.22}, "bonded_neighbours_Å": {"Ta57": "Br68 2.82, Br69 2.94, 10 Ta at 2.84 to 3.42", "Ta60": "Br68 2.68, 10 Ta at 2.74 to 3.44", "Ta61": "Br66 2.75, 11 Ta at 2.84 to 3.38", "Ta65": "Br66 2.55, Br67 2.55, Ta49 2.68, Ta64 2.69, Ta61 2.97, Ta52 3.00", "Br68": "Ta56 2.68, Ta60 2.68, Ta57 2.82"}, "bader_charges_e": {"Ta57": 0.2, "Ta60": 0.1, "Ta61": 0.29, "Ta65": 0.47, "Br68": -0.64}, "work_function_eV": 4.12, "d_band_centres_from_the_fermi_level_eV": {"Ta57": 0.56, "Ta60": 0.52, "Ta61": 0.56, "Ta65": 0.54}, "dipole_e_Å": 0.6}, {"state": "the path's start", "is": "a minimum", "energy_eV": 0.0, "lengths_Å": {"Ta65–Br68": 5.16, "Ta57–Br68": 2.82, "Ta60–Br68": 2.68, "Ta61–Br68": 4.22}}, {"state": "saddle 1", "is": "a saddle", "energy_eV": 0.42, "lengths_Å": {"Ta65–Br68": 5.15, "Ta57–Br68": 2.77, "Ta60–Br68": 2.7, "Ta61–Br68": 4.22}, "angles_deg": {"Ta57–Br68–Ta65": 77, "Ta60–Br68–Ta65": 60, "Ta61–Br68–Ta65": 35}, "imaginary_wavenumber_per_cm": 60, "bonded_neighbours_Å": {"Ta57": "Br68 2.77, Br69 3.00, 10 Ta at 2.85 to 3.41", "Ta60": "Br68 2.70, 10 Ta at 2.77 to 3.31", "Ta61": "Br66 2.76, 11 Ta at 2.85 to 3.37", "Ta65": "Br66 2.54, Br67 2.55, Ta49 2.68, Ta64 2.69, Ta61 2.97, Ta52 3.00", "Br68": "Ta56 2.69, Ta60 2.70, Ta57 2.77"}, "bader_charges_e": {"Ta57": 0.2, "Ta60": 0.11, "Ta61": 0.3, "Ta65": 0.48, "Br68": -0.64}, "work_function_eV": 4.18, "dipole_e_Å": 0.57, "other_bonds_since_the_reactants": "Ta59–Br71 parted"}, {"state": "intermediate 1", "is": "a minimum", "energy_eV": 0.17, "lengths_Å": {"Ta65–Br68": 5.16, "Ta57–Br68": 2.75, "Ta60–Br68": 2.71, "Ta61–Br68": 4.21}, "bonded_neighbours_Å": {"Ta57": "Br68 2.75, Br69 3.11, 10 Ta at 2.84 to 3.43", "Ta60": "Br68 2.71, 10 Ta at 2.79 to 3.29", "Ta61": "Br66 2.76, 11 Ta at 2.83 to 3.39", "Ta65": "Br66 2.54, Br67 2.55, Ta49 2.67, Ta64 2.69, Ta61 2.97, Ta52 3.01", "Br68": "Ta60 2.71, Ta56 2.71, Ta57 2.75"}, "bader_charges_e": {"Ta57": 0.19, "Ta60": 0.1, "Ta61": 0.29, "Ta65": 0.48, "Br68": -0.65}, "work_function_eV": 4.14, "dipole_e_Å": 0.59, "other_bonds_since_the_reactants": "Ta50–Br71 formed, and Ta59–Br71 parted"}, {"state": "saddle 2", "is": "a saddle", "energy_eV": 0.61, "lengths_Å": {"Ta65–Br68": 4.56, "Ta57–Br68": 2.66, "Ta60–Br68": 2.61, "Ta61–Br68": 3.24}, "angles_deg": {"Ta57–Br68–Ta65": 102, "Ta60–Br68–Ta65": 85, "Ta61–Br68–Ta65": 44}, "imaginary_wavenumber_per_cm": 35, "bonded_neighbours_Å": {"Ta57": "Br68 2.66, Br69 3.19, 10 Ta at 2.82 to 3.48", "Ta60": "Br68 2.61, 10 Ta at 2.79 to 3.48", "Ta61": "11 Ta at 2.82 to 3.48, Br66 2.84, Br68 3.24", "Ta65": "Ta49 2.53, Ta64 2.81, Ta52 2.83, Ta61 3.15, Br66 2.55, Br67 2.84", "Br68": "Ta60 2.61, Ta57 2.66, Ta61 3.24"}, "bader_charges_e": {"Ta57": 0.25, "Ta60": 0.12, "Ta61": 0.26, "Ta65": 0.33, "Br68": -0.63}, "work_function_eV": 4.03, "dipole_e_Å": 0.67, "other_bonds_since_the_reactants": "Ta50–Br71, Ta53–Br67 and Ta56–Br67 formed, and Ta56–Br68 and Ta59–Br71 parted"}, {"state": "intermediate 2", "is": "a minimum", "energy_eV": 0.53, "lengths_Å": {"Ta65–Br68": 4.21, "Ta57–Br68": 2.71, "Ta60–Br68": 2.66, "Ta61–Br68": 2.79}, "other_bonds_since_the_reactants": "Ta49–Br66, Ta50–Br66, Ta50–Br71, Ta53–Br67 and Ta56–Br67 formed, and Ta56–Br68 and Ta59–Br71 parted"}, {"state": "saddle 3", "is": "a saddle", "energy_eV": 0.65, "lengths_Å": {"Ta65–Br68": 3.4, "Ta57–Br68": 3.32, "Ta60–Br68": 2.64, "Ta61–Br68": 2.74}, "angles_deg": {"Ta57–Br68–Ta65": 124, "Ta60–Br68–Ta65": 116, "Ta61–Br68–Ta65": 70}, "imaginary_wavenumber_per_cm": 31, "bonded_neighbours_Å": {"Ta57": "10 Ta at 2.80 to 3.38, Br69 3.19", "Ta60": "Br68 2.64, 10 Ta at 2.73 to 3.46", "Ta61": "Br68 2.74, Br66 2.80, 11 Ta at 2.78 to 3.56", "Ta65": "Ta49 2.57, Ta52 2.66, Ta64 2.79, Ta61 3.56, Br66 2.67, Br67 2.71", "Br68": "Ta60 2.64, Ta61 2.74, Ta64 2.91"}, "bader_charges_e": {"Ta57": 0.09, "Ta60": 0.05, "Ta61": 0.21, "Ta65": 0.31, "Br68": -0.67}, "work_function_eV": 3.77, "dipole_e_Å": 0.84, "other_bonds_since_the_reactants": "Ta49–Br66, Ta50–Br66, Ta50–Br71, Ta53–Br67, Ta56–Br67 and Ta64–Br68 formed, and Ta56–Br68 and Ta59–Br71 parted"}, {"state": "the path's end", "is": "a minimum", "energy_eV": 0.59, "lengths_Å": {"Ta65–Br68": 2.81, "Ta57–Br68": 3.77, "Ta60–Br68": 2.78, "Ta61–Br68": 2.8}, "bonded_neighbours_Å": {"Ta57": "10 Ta at 2.76 to 3.33", "Ta60": "10 Ta at 2.74 to 3.36, Br68 2.78", "Ta61": "11 Ta at 2.79 to 3.44, Br68 2.80, Br66 2.81", "Ta65": "Ta49 2.64, Ta64 2.66, Ta52 2.69, Ta61 3.44, Br66 2.73, Br67 2.80, Br68 2.81", "Br68": "Ta64 2.78, Ta60 2.78, Ta61 2.80, Ta65 2.81"}, "bader_charges_e": {"Ta57": 0.02, "Ta60": 0.03, "Ta61": 0.21, "Ta65": 0.36, "Br68": -0.68}, "work_function_eV": 3.79, "dipole_e_Å": 0.83, "other_bonds_since_the_reactants": "Ta49–Br66, Ta50–Br66, Ta50–Br71, Ta53–Br67, Ta56–Br67 and Ta64–Br68 formed, and Ta56–Br68 and Ta59–Br71 parted"}, {"state": "the surface after the step", "is": "a minimum", "bonded_neighbours_Å": {"Ta57": "Br69 2.65, 10 Ta at 2.77 to 3.57", "Ta60": "10 Ta at 2.76 to 3.28", "Ta61": "10 Ta at 2.77 to 3.31, Br69 3.07"}, "bader_charges_e": {"Ta57": 0.08, "Ta60": -0.13, "Ta61": 0.0}, "work_function_eV": 4.41, "dipole_e_Å": 0.43}, {"state": "the leaving gas", "is": "a molecule of TaBr₃", "lengths_Å": {"Ta65–Br68": 2.4}, "bonded_neighbours_Å": {"Ta65": "Br68 2.40, Br66 2.42, Br67 2.42", "Br68": "Ta65 2.40"}, "bader_charges_e": {"Ta65": 1.58, "Br68": -0.52}, "moments_muB": {"molecule": 2.0, "Ta65": 1.83}, "homo_lumo_gap_eV": {"r²SCAN+rVV10": 0.91}}]}, "structures": {"about": "Positions in Å of the reacting groups and the atoms that hold them, with the vacuum along +z. The minima and saddles are r²SCAN+rVV10's. The slab is periodic in its plane, so two bonded atoms may be printed a cell apart.", "the path's start": "Ta49 3.78 5.44 12.86; Ta50 2.84 8.12 12.88; Ta52 4.80 2.76 13.08; Ta53 6.55 5.25 12.86; Ta56 7.62 2.60 12.98; Ta57 -1.91 5.45 13.03; Ta60 -0.88 2.75 12.86; Ta61 0.94 5.34 13.05; Ta64 1.91 2.62 12.84; Ta65 2.83 4.04 14.93; Br66 0.87 5.42 15.79; Br67 4.79 2.67 15.80; Br68 -2.30 3.49 15.02", "saddle 1": "Ta49 3.80 5.43 12.85; Ta50 2.80 8.06 12.92; Ta52 4.79 2.75 13.08; Ta53 6.58 5.25 12.88; Ta56 7.63 2.61 12.97; Ta57 -1.90 5.46 13.03; Ta60 -0.91 2.70 12.88; Ta61 0.95 5.37 13.03; Ta64 1.89 2.63 12.84; Ta65 2.81 4.05 14.93; Br66 0.86 5.43 15.79; Br67 4.78 2.67 15.81; Br68 -2.31 3.57 15.02", "saddle 2": "Ta49 3.85 5.49 12.65; Ta50 2.80 8.07 13.00; Ta52 4.71 2.65 12.86; Ta53 6.60 5.29 13.03; Ta56 7.60 2.57 12.92; Ta57 -1.91 5.48 12.99; Ta60 -1.02 2.61 12.95; Ta61 0.99 5.44 13.13; Ta64 1.94 2.70 12.94; Ta65 3.38 4.24 14.80; Br66 1.70 5.84 15.85; Br67 6.10 3.46 15.13; Br68 -1.17 4.07 15.12", "saddle 3": "Ta49 3.84 5.44 12.82; Ta50 2.83 8.13 13.05; Ta52 4.72 2.64 12.84; Ta53 6.59 5.27 13.03; Ta56 7.65 2.58 12.92; Ta57 -1.89 5.40 12.94; Ta60 -1.03 2.61 12.90; Ta61 0.93 5.46 13.00; Ta64 1.94 2.66 12.95; Ta65 3.54 3.91 14.86; Br66 2.44 6.31 15.20; Br67 6.15 3.26 15.19; Br68 0.15 3.73 14.97", "the path's end": "Ta49 3.84 5.43 12.83; Ta50 2.83 8.11 13.04; Ta52 4.74 2.64 12.84; Ta53 6.60 5.31 13.05; Ta56 7.65 2.62 12.93; Ta57 -1.91 5.39 12.87; Ta60 -1.02 2.66 12.93; Ta61 0.89 5.42 13.02; Ta64 1.94 2.60 12.86; Ta65 3.32 3.77 14.82; Br66 2.46 6.33 15.17; Br67 6.08 3.45 15.15; Br68 0.53 3.55 15.07"}, "run_times": ["search for an adatom's site with the learned potential PET-MAD and D3(BJ), 2 runs (71 atoms): 279 to 284 s each on 16 vCPUs (Intel Xeon).", "r²SCAN+rVV10 relaxation, with the learned potential PET-MAD choosing the steps, 13 runs (67 to 71 atoms): 253 to 1,253 s each on 16 vCPUs (AMD EPYC, AMD EPYC 9755, Intel Xeon, Intel Xeon 6975P-C, Intel Xeon Platinum 8259CL).", "r²SCAN+rVV10 single point, with a search for lower electronic states, 25 runs (67 to 71 atoms): 1,220 to 3,556 s each on 16 vCPUs (AMD EPYC, AMD EPYC 9755, Intel Xeon, Intel Xeon 6975P-C).", "r²SCAN+rVV10 relaxations of a molecule in the DFT code, from several shapes and spins (4 atoms): 1,211 s on 8 vCPUs (AMD EPYC 9755).", "starts for a second search with the learned potential PET-MAD and D3(BJ), 2 runs (71 atoms): 337 to 443 s each on 8 vCPUs (AMD EPYC).", "searches for saddles and their ends with a learned potential, and not DFT, 9 runs (71 atoms): 9 to 43 s each on one shared H100.", "single points on a second search's paths with the learned potential PET-MAD and D3(BJ), 2 runs (71 atoms): 35 to 40 s each on 4 vCPUs (AMD EPYC).", "search for the step's paths with the learned potential PET-MAD and D3(BJ), 2 runs (71 atoms): 1,361 to 2,081 s each on 16 vCPUs (AMD EPYC).", "r²SCAN+rVV10 search for saddles and their ends in the DFT code, with the learned potential PET-MAD choosing the steps, 2 runs (71 atoms): 13,198 to 13,398 s each on 16 vCPUs (AMD EPYC 9755, Intel Xeon).", "relaxations with the learned potential PET-MAD and D3(BJ) (67 atoms): 188 s on 8 vCPUs (Intel Xeon).", "r²SCAN+rVV10 relaxation of a molecule in the DFT code, with the learned potential PET-MAD choosing the steps, 2 runs (4 atoms): 168 to 680 s each on 8 vCPUs (Intel Xeon).", "r²SCAN+rVV10 single point of a molecule in the DFT code, with a search for lower electronic states, 2 runs (4 atoms): 41 to 94 s each on 8 vCPUs (Intel Xeon).", "rev-vdW-DF2 single point of a molecule in the DFT code, with a search for lower electronic states (4 atoms): 39 s on 8 vCPUs (AMD EPYC).", "RPBE single point of a molecule in the DFT code, with a search for lower electronic states (4 atoms): 22 s on 8 vCPUs (AMD EPYC).", "rev-vdW-DF2 single point, with a search for lower electronic states, 4 runs (71 atoms): 879 to 1,579 s each on 16 vCPUs (AMD EPYC 9755, Intel Xeon, Intel Xeon 6975P-C).", "RPBE single point, with a search for lower electronic states, 4 runs (71 atoms): 724 to 1,981 s each on 16 vCPUs (AMD EPYC 9755, Intel Xeon 6975P-C).", "rev-vdW-DF2 single points on 5 structures in the DFT code, with a search for lower electronic states, 2 runs (71 atoms): 3,343 to 6,488 s each on 16 vCPUs (AMD EPYC 9755, Intel Xeon).", "RPBE single points on 5 structures in the DFT code, with a search for lower electronic states, 2 runs (71 atoms): 2,724 to 6,848 s each on 16 vCPUs (AMD EPYC, AMD EPYC 9755).", "r²SCAN+rVV10 force constants by finite differences in the DFT code, 11 runs (67 to 71 atoms): 2,650 to 10,361 s each on 16 vCPUs (AMD EPYC 9755, Intel Xeon, Intel Xeon Platinum 8488C).", "r²SCAN+rVV10 force constants by finite differences in the DFT code (4 atoms): 148 s on 8 vCPUs (AMD EPYC).", "search for paths from an adatom's other sides with the learned potential PET-MAD and D3(BJ) (71 atoms): 382 s on 16 vCPUs (Intel Xeon).", "relaxations with a learned potential, and not DFT (71 atoms): 1 s on one shared H100.", "r²SCAN+rVV10 rough relaxation of a proposed saddle across its mode in the DFT code, with the learned potential PET-MAD choosing the steps, 5 runs (71 atoms): 329 to 360 s each on 16 vCPUs (AMD EPYC 9755).", "r²SCAN+rVV10 rough relaxation of a proposed minimum in the DFT code, with the learned potential PET-MAD choosing the steps, 3 runs (71 atoms): 217 to 343 s each on 16 vCPUs (AMD EPYC 9755, Intel Xeon 6975P-C)."]}